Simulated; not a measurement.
{"formula": "GaSiO3", "space_group": "P-31m", "property": "elastic stiffness", "method": {"name": "r²SCAN, from the stresses under strains of about 1% with the atoms relaxed, at 0 K", "program": "dft", "known_error": "In our tests of r²SCAN on semiconductors and insulators without moments, the bulk modulus was typically 6% from the measured one (167 crystals), and the shear modulus 4%, mostly too high (57)."}, "notes": ["The constants are the independent ones, in Voigt's notation, with x along a and y in the plane of a and b.", "The first three moduli are a polycrystal's, as Hill's means of Reuss's and Voigt's bounds, and they give the sound speeds and the Debye temperature. The hydrostatic bulk modulus is a single crystal's, in the limit of zero pressure. The minimum conductivity is Cahill's estimate of what vibrations alone would carry in the same solid fully disordered, at high temperature, and isn't the crystal's.", "An elastically stable crystal can still have unstable vibrations.", "The remaining notes are on the crystal's structure and ground state.", "The gap in r²SCAN is typically 20 to 30% too narrow, by our tests."], "caution": "Some of these results are doubtful; see the notes after them.", "values": {"bulk_modulus_GPa": 159, "shear_modulus_GPa": 79.6, "young_modulus_GPa": 205, "poisson_ratio": 0.28, "elastically_stable": true, "elastic_constants_GPa": {"C11": 375, "C12": 108, "C13": 73.3, "C33": 223, "C44": 44.3, "C15": -19.9}, "density_g_per_cm3": 4.24, "hydrostatic_bulk_modulus_GPa": 152, "bulk_modulus_bounds_GPa": [152, 165], "shear_modulus_bounds_GPa": [67.0, 92.3], "universal_anisotropy_index": 2.0, "bulk_over_shear_modulus": 1.99, "young_moduli_along_x_y_z_GPa": [317, 317, 200], "linear_compressibilities_along_x_y_z_per_TPa": [1.54, 1.54, 3.48], "longitudinal_sound_speed_km_per_s": 7.9, "transverse_sound_speed_km_per_s": 4.33, "mean_sound_speed_km_per_s": 4.83, "debye_temperature_K": 639, "minimum_lattice_thermal_conductivity_W_per_m_K": 1.8}, "structure": {"cell": {"a": 4.656, "c": 6.083}, "sites": [["Ga", "2e", 0, 0, 0.3036], ["Si", "2c", "1/3", "2/3", 0], ["O", "6k", 0.3648, 0, 0.16]], "relaxed_in": "r²SCAN", "starting_structure": "a calculated one from the Alexandria database"}, "ground_state": {"method": "r²SCAN", "program": "dft", "energy_above_hull_meV_per_atom": 59, "magnetic_order": "none"}, "notes_on_the_results": {"notes": ["The crystal is so anisotropic that its polycrystal's shear modulus, and what follows from that, is only a rough guide."]}, "run_times": {"this_property": ["r²SCAN relaxation in a fixed cell for the elastic constants, 5 runs (10 atoms, 245 k-points): from 10 s (2 steps) to 27 s (5 steps) on 4 vCPUs, summing to 1.7 min."]}}